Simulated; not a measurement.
{"formula": "Ag3MnCl8", "space_group": "C2/m", "property": "relaxed structure and formation energy", "method": {"name": "r²SCAN+U+rVV10 (U = 1.7 eV on Mn)", "program": "dft", "known_error": "On oxides and halides with a U in our tests, it missed measured formation enthalpies by 0.03 eV per atom and volumes by 2% on average. Its competing phases and elements may have used any of our builds. Put on one zero, their energies agreed within 0.13 meV per atom in nine of ten, but about one magnetic run in fifty ended in another state."}, "notes": ["A learned potential took the relaxation's first steps, and DFT finished it. No distortion of lower symmetry was looked for, except any that an order of spins or orbitals brings, so the crystal may be unstable against one.", "The hull is built from a list of measured and predicted phases of these elements, in the same method. Most of those were relaxed by a learned potential and then loosely by DFT, which in a few left the potential's cell as it was.", "The energies of the metals with a U, and of O₂, F₂ and Cl₂, each have a shift that is fitted to measured formation enthalpies.", "The states at the Fermi level are averaged over about 0.1 eV.", "A label such as Ag1 counts that element's sites, in the structure's order.", "The formation energy is relative to fcc Ag, Mn's fitted energy and Cl₂'s fitted energy.", "r²SCAN+U+rVV10 can choose the wrong magnetic order, or give one to a crystal that really has none."], "caution": "Some of these results are doubtful; see the notes after them.", "structure": {"cell": {"a": 12.891, "b": 7.17, "c": 6.868, "beta": 117.37}, "sites": [["Ag", "2a", 0, 0, 0], ["Ag", "4f", 0.25, 0.25, 0.5], ["Mn", "2b", 0, 0.5, 0], ["Cl", "4i", 0.2613, 0, 0.2669], ["Cl", "4i", 0.2696, 0, 0.7729], ["Cl", "8j", 0.0079, 0.2459, 0.7592]], "relaxed_in": "r²SCAN+U+rVV10 (U = 1.7 eV on Mn)", "before_relaxation": {"source": "a calculated one from the Alexandria database", "space_group": "C2/m", "cell": {"a": 14.312, "b": 7.331, "c": 7.1, "beta": 117.69}, "sites": [["Ag", "2a", 0, 0, 0], ["Ag", "4f", 0.25, 0.25, 0.5], ["Mn", "2b", 0, 0.5, 0], ["Cl", "4i", 0.2299, 0, 0.2461], ["Cl", "4i", 0.2767, 0, 0.7663], ["Cl", "8j", 0.0078, 0.2835, 0.7786]]}}, "values": {"formation_energy_eV_per_atom": -0.767, "energy_above_hull_meV_per_atom": 18, "band_gap_eV": 0.0, "states_at_fermi_level_per_eV_per_atom": 0.39, "unenhanced_sommerfeld_coefficient_mJ_per_K2_per_mol_of_atoms": 0.93, "density_g_per_cm3": 3.9, "volume_Å3_per_atom": 23.49, "magnetic_order": "antiferromagnetic", "kind_of_order_is_decided_in_this_method": true, "net_moment_μB_per_formula_unit": 0.0, "dimensions_of_bonding": 2, "is_polar": false, "nearest_neighbours_Å": {"Ag–Cl": 2.45, "Mn–Cl": 2.49}, "neighbours": {"Ag1": "6 Cl (4 at 2.45 and 2 at 3.01 Å) [AgCl₆ octahedron, uneven bonds]", "Ag2": "6 Cl (2 at 2.45, 2 at 2.52 and 2 at 2.96 Å) [AgCl₆ octahedron, uneven bonds, angles 82 to 98°]", "Mn": "6 Cl (4 at 2.49 and 2 at 2.64 Å) [MnCl₆ octahedron, angles 86 to 94°]", "Cl1": "3 Ag (2 at 2.45 and 1 at 3.01 Å, the nearest two 94° apart)", "Cl2": "2 Ag at 2.52 Å and 1 Mn at 2.64 Å", "Cl3": "2 Ag at 2.45 and 2.96 Å and 1 Mn at 2.49 Å"}, "shortest_distances_of_other_pairs_Å": {"Ag–Ag": 3.59, "Ag–Mn": 3.59}, "lowest_mixture_of_other_formulas": [{"formula": "Ag3Cl5", "space_group": "C2/m", "share_of_atoms": 0.667, "formation_energy_eV_per_atom": -0.551, "structure_is_by_analogy": true}, {"formula": "MnCl3", "space_group": "P-1", "share_of_atoms": 0.333, "formation_energy_eV_per_atom": -1.253, "structure_is_by_analogy": true}], "energy_above_that_mixture_meV_per_atom": 18}, "notes_on_the_results": {"notes": ["Through its 6 Cl, each Ag shares edges with 4 Ag and 2 Mn. Through its 6 Cl, Mn shares edges with 6 Ag.", "The strongest bonds, judged by their lengths, form layers, and the shortest contact between those is Cl–Cl at 3.44 Å.", "Another structure of this formula, one from Alexandria in space group C2/m too, with much the same sites, lies 10 meV per atom above the crystal.", "Occupations of the d shells' natural orbitals, out of 1 for each spin, with U = 1.7 eV on Mn: Mn, majority 1.00 × 3, 0.99, 0.98 and minority 0.11, 0.08, 0.03, 0.02 × 2.", "The electrons with a U may settle in several states, and this is the lowest that a search found in this cell.", "The crystal comes out as a metal with its U, which suits insulators: a U favours moments, and an order of charges or orbitals that would open a gap can be missed."]}, "run_times": {"relaxation_and_ground_state": ["The learned potential PET-OMat, first guess at the structure, which DFT may not use (12 atoms): 8 s on 4 vCPUs (Intel Xeon).", "r²SCAN+U+rVV10 single point, 2 runs (12 atoms, 30 k-points, spin-polarised): 19 s each on 4 vCPUs (Intel Xeon).", "r²SCAN+U+rVV10 single point, 30 runs (spin-polarised, light settings): from 6 s (24 atoms, 12 k-points) to 43 s (24 atoms, 30 k-points) on 16 vCPUs, summing to 7.4 min.", "r²SCAN+U+rVV10 search for the lowest filling of the orbitals, 2 runs (spin-polarised, light settings): 69 s (24 atoms, 9 k-points) and 2.3 min (12 atoms, 8 k-points) on 4 vCPUs (Intel Xeon).", "r²SCAN+U+rVV10 relaxation, 8 runs (spin-polarised): from 22 s (12 atoms, 144 k-points, 5 steps) to 1.7 min (12 atoms, 135 k-points, 18 steps) on 16 vCPUs, summing to 8.2 min.", "r²SCAN+U+rVV10 single point with band energies (24 atoms, 192 k-points, bands at 149 k-points, spin-polarised): 69 s on 16 vCPUs (AMD EPYC).", "Together these used 4.7 vCPU-hours."]}}